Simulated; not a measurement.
{"formula": "K2LiCuF6", "space_group": "Fm-3m", "property": "magnetic ground state among collinear orders", "method": {"name": "r²SCAN", "program": "dft", "known_error": "On insulators without a U in our tests, it told rightly whether a magnet has a net moment or is an antiferromagnet in 124 of 135, missed measured ordered moments by 0.4 μB on average, and gave an order to 9 of 22 that really have none. Its competing phases and elements may have used any of our builds. Put on one zero, their energies agreed within 0.13 meV per atom in nine of ten, but about one magnetic run in fifty ended in another state."}, "notes": ["The moments are spins alone, and a site's is that within a sphere whose radius is about 0.4 of its atom's shortest bond."], "caution": "Some of these results are doubtful; see the notes after them.", "structure": {"cell": {"a": 7.899}, "sites": [["K", "8c", 0.25, 0.25, 0.25], ["Li", "4a", 0, 0, 0], ["Cu", "4b", 0.5, 0.5, 0.5], ["F", "24e", 0.2599, 0, 0]], "relaxed_in": "r²SCAN", "starting_structure": "a calculated one from the Materials Project"}, "values": {"magnetic_order": "antiferromagnetic", "kind_of_order_is_decided_in_this_method": true, "net_moment_μB_per_formula_unit": 0.0, "site_moments_μB": {"Cu": [1.22, -1.22], "F": [0.12, -0.12]}, "list_of_orders": [{"order": "the ground state's order (spins opposed in 2/3 of the Cu–Cu pairs at 5.59 Å)", "energy_meV_per_magnetic_atom": -5.6}, {"order": "spins opposed in half of the Cu–Cu pairs at 5.59 Å", "energy_meV_per_magnetic_atom": -4.3}, {"order": "parallel spins", "energy_meV_per_magnetic_atom": 0}, {"order": "no moments", "energy_meV_per_magnetic_atom": 1094}]}, "ground_state": {"method": "r²SCAN", "program": "dft", "energy_above_hull_meV_per_atom": 0}, "notes_on_the_results": {"notes": ["By their coarse meshes of k-points, the list's energies can be several meV off.", "Spins are opposed in 2/3 of the Cu–Cu pairs at 5.59 Å and in none at 7.90 Å. The spins form alternating (100) layers, 3.9 Å apart.", "This is the lowest state found from four collinear starts. The list's distances and energies, per Cu, are from rougher runs with fewer k-points, on the structure relaxed from parallel spins. With the full k-points, and relaxed only where that promised a gain, this state lies 5.6 meV per Cu below parallel spins. Relaxing this order promised next to no gain, so its structure is the one to which the parallel start relaxed. In the list, the state at +1094 is a metal.", "Without a U, the gap in r²SCAN of a compound with moments on an open d shell can be several times too narrow."]}}